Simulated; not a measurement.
{"formula": "SnNb(PO4)3", "space_group": "R3c", "property": "surface energy and band edges", "of": {"face": "(0 1 -1 2)", "terminations": ["O, with O at 1.18 Å and PO at 1.28 Å beneath it as cut", "O, with PO2 at 1.31 Å beneath it as cut"]}, "method": {"name": "r²SCAN on a slab", "program": "dft"}, "notes": ["The cut parts a slightly buckled plane of atoms, and a face that ends in the whole plane can have very different values.", "The cut breaks 2.6 Nb–O (1.94 Å) and 2.6 Sn–O (2.01 Å) bonds per nm², for the two new faces together.", "The slab's two sides differ, so its energy and stress are their means, and any pair of numbers is in the order of the terminations.", "The slab is bare and stoichiometric. A learned potential (PET-OMat) chose its cut.", "The values leave out spin–orbit coupling.", "The remaining notes are on the crystal's structure and ground state.", "In a wide-gap oxide of Ti, V, Nb, Ta, Mo or W, the gap in r²SCAN is typically 0 to 15% below the measured edge of absorption, by our tests."], "caution": "Some of these results are doubtful; see the notes after them.", "values": {"mean_surface_energy_J_per_m2": null, "ionisation_energy_eV": null, "electron_affinity_eV": null}, "structure": {"cell": {"a": 8.679, "c": 22.461}, "sites": [["Sn", "6a", 0, 0, -0.0006], ["Nb", "6a", 0, 0, 0.2125], ["P", "18b", 0.0028, 0.2862, 0.1044], ["O", "18b", 0.0368, 0.2013, 0.7609], ["O", "18b", 0.0392, 0.209, 0.0493], ["O", "18b", 0.1575, 0.4716, 0.1132], ["O", "18b", 0.1666, 0.4689, 0.8259]], "relaxed_in": "r²SCAN", "starting_structure": "a calculated one from the Materials Project", "slab": {"atoms": 102, "thickness_A": 18.7, "surface_cell": {"a": 8.68, "b": 9.01, "gamma": 90.0}}}, "ground_state": {"method": "r²SCAN", "program": "dft", "energy_above_hull_meV_per_atom": 0, "magnetic_order": "none"}, "notes_on_the_results": {"notes": ["As cut, the slab has an electric field inside, from a polar cut or from charge that passes between its sides, and it wasn't relaxed. Another termination of this face needn't have one. Such a field tilts a slab's levels, and makes its energy depend on its thickness. So its figures are unreliable, and none is given as a value."], "on_the_method": {"known_error": "None applies, since it gives no value."}}, "run_times": {"this_property": ["The learned potential PET-OMat, first guess at the structure, which DFT may not use (34 atoms): 11 s on 4 vCPUs (AMD EPYC).", "The learned potential PET-OMat, screening and relaxations of candidate slabs, 6 runs: from 3.8 min (at most 128 atoms, 1 face) to 17 min (at most 200 atoms, 5 faces) on 16 vCPUs (AMD EPYC), summing to 61 min.", "r²SCAN single point, 22 runs: from 14 s (34 atoms, 42 k-points) to 10 min (170 atoms, 24 k-points, cell with vacuum) on 16 vCPUs, summing to 64 min.", "r²SCAN single point, 3 runs (34 atoms, 36 k-points): 45 s to 1.7 min each on 4 vCPUs (Intel Xeon), summing to 3.8 min.", "r²SCAN relaxation in a fixed cell, 5 runs (cell with vacuum): from 44 s (68 atoms, 4 k-points, 10 steps) to 5.7 min (102 atoms, 20 k-points, 12 steps) on 16 vCPUs (AMD EPYC), summing to 13 min.", "HSE06 single point, 3 runs: from 23 s (34 atoms, 16 k-points) to 3.7 min (68 atoms, 9 k-points, cell with vacuum) on 16 vCPUs (AMD EPYC), summing to 7.7 min.", "r²SCAN single point with band energies (34 atoms, 16 k-points, bands at 1 k-point): 12 s on 4 vCPUs (Intel Xeon).", "r²SCAN single point with band energies (170 atoms, 12 k-points, bands at 14 k-points, cell with vacuum): 6.2 min on 16 vCPUs (AMD EPYC).", "Together these used 41 vCPU-hours.", "These runs were for 6 cuts of its faces together."]}}